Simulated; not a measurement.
{"formula": "U2SnN2", "space_group": "I4/mmm", "property": "Mössbauer parameters", "of": {"nucleus": "119Sn"}, "method": {"name": "r²SCAN", "program": "dft", "known_error": "In our tests its isomer shifts missed 27 measured ones by 0.12 mm/s on average, and its splittings were typically a quarter off, and too large for tin(II)."}, "notes": ["The parameters are for atoms at rest. Velocities are for the γ ray of 23.87 keV. The splitting has the sign of eQVzz, for the excited level's tabulated quadrupole moment Q of −132 mb (Stone, IAEA, INDC(NDS)-0833, 2021).", "The hyperfine field rests on the calculated magnetic order, leaves out its orbital and dipolar parts, and isn't given as a value. At Sb in Pd₂MnSb it was 15% too large (Phys. Rev. C 13, OSTI 7362589).", "The isomer shift is against CaSnO₃ or SnO₂, from the density at the nucleus by a straight line that is fitted to the measured shifts of 27 sites. How well it ranks similar crystals hasn't been tested.", "Spin–orbit coupling is left out, which can move the gradients at and beside U and Sn. In our tests it moved some heavy elements' by next to nothing, and Bi's in Bi₂Se₃ by over half.", "The gradients are those of the magnetic state, whose order, uneven filling of the orbitals or slight distortion can give a site a gradient or an asymmetry that the structure's symmetry forbids.", "The remaining notes are on the crystal's structure and ground state.", "A partly filled 5f shell has several states in r²SCAN, and a calculation can end in one that is up to 0.1 eV per atom above the lowest, with another gap and another ranking of the magnetic orders. In our tests, r²SCAN's volumes for metals with moments on uranium ran from 4% too small to 7% too large. In our tests against measurement, r²SCAN bound U₂N₃ too strongly, by 0.12 to 0.15 eV per atom, though it had UN's formation energy right.", "DFT can miss strong correlation in the 5f bands of uranium, so the real states at the Fermi level may be quite different.", "r²SCAN can give a metal moments that are too large, or that the real one lacks, and can choose the wrong order."], "caution": "The crystal's structure or ground state is in some doubt; see the notes after the results.", "values": {"sites": {"Sn": {"isomer_shift_mm_per_s": 2.1, "quadrupole_splitting_mm_per_s": 1.1, "Vzz_1e21_V_per_m2": -13.3, "asymmetry": 0, "Vzz_axis": "along c", "contact_hyperfine_field_T": null}}}, "structure": {"cell": {"a": 3.888, "c": 12.788}, "sites": [["U", "4e", 0, 0, 0.3388], ["Sn", "2a", 0, 0, 0], ["N", "4d", 0, 0.5, 0.25]], "relaxed_in": "r²SCAN", "starting_structure": "a calculated one, made by putting other elements into a structure from the Materials Project or the Crystallography Open Database and relaxing it with the learned potential PET-OMat"}, "ground_state": {"method": "r²SCAN", "program": "dft", "energy_above_hull_meV_per_atom": 0, "magnetic_order": "ferromagnetic", "kind_of_order_is_decided_in_this_method": false}, "notes_on_the_results": {"notes": ["At Sn, a coarser mesh of k-points changes the quadrupole splitting by 0.07 mm/s.", "At Sn the calculation gives a contact hyperfine field of −33.7 T, counted as positive along the crystal's net spin moment.", "By Löwdin's projections, Sn's valence shell holds 1.39 s and 2.74 p electrons, of which the p orbital along the axis of Vzz holds 0.97 electrons, and the two across it 0.89 each on average. These counts move charge from anions to cations, so they compare only between sites with like neighbours, and to about 0.03 electron. In our tests an imbalance of under 0.2 electron followed the gradient poorly. In a few test crystals an s electron was worth about +3.6 mm/s of shift, and a p electron −0.4.", "The remaining notes are on the crystal's structure and ground state.", "The ground state's moments on uranium are the spins alone, without the orbital moments that spin–orbit coupling brings. The real moments on uranium, and their order, may be quite different, and in many such metals they vanish.", "The magnetic order is undecided, since the lowest states are too close to rank with confidence."]}, "run_times": {"this_property": ["r²SCAN single point with electric field gradients (5 atoms, 3,969 k-points, spin-polarised): 44 s on 16 vCPUs (Intel Xeon).", "r²SCAN single point with electric field gradients (5 atoms, 1,944 k-points, spin-polarised): 69 s on 4 vCPUs (Intel Xeon).", "r²SCAN single point (5 atoms, 972 k-points, spin-polarised): 77 s on 4 vCPUs (Intel Xeon).", "Together these used 21 vCPU-minutes."]}}